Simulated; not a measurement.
{"formula": "LaCo6As4", "space_group": "P-6m2", "property": "magnetic ground state among collinear orders", "method": {"name": "r²SCAN", "program": "dft", "known_error": "On metals of V to Ni other than oxides and halides in our tests, it told rightly whether a magnet has a net moment or is an antiferromagnet in 82 of 96, made strong magnets' net moments 14% too large on average, and gave moments to 13 of 22 that have no magnetic order. Its competing phases and elements may have used any of our builds. Put on one zero, their energies agreed within 0.13 meV per atom in nine of ten, but about one magnetic run in fifty ended in another state."}, "notes": ["The moments are spins alone, and a site's is that within a sphere whose radius is about 0.4 of its atom's shortest bond.", "A label such as Co1 counts that element's sites, in the structure's order.", "r²SCAN puts the magnetic metals Cr, Fe and Co too low in energy beside many of their compounds, so one that has been made can seem unstable, most of all where that element is among its competing phases.", "Plain r²SCAN's moments in the antiferromagnetic metals that we tested were about right where the measured ones are large, but 1 to 2 μB too high where those are about 2 μB or less. Plain r²SCAN also gives moments, small or large, to many metals that have no magnetic order."], "caution": "Some of these results are doubtful; see the notes after them.", "values": {"magnetic_order": "antiferromagnetic", "kind_of_order_is_decided_in_this_method": true, "net_moment_μB_per_formula_unit": 0.0, "site_moments_μB": {"Co1": [1.39, -1.39, 1.23, -1.23], "Co2": [1.11, -1.11]}, "list_of_orders": [{"order": "the ground state's order (spins opposed in none of the Co2–Co2 pairs at 2.54 Å, 2/3 of the Co1–Co1 pairs at 2.62 Å, none of the Co1–Co2 pairs at 2.86 Å and 2/3 of the Co2–Co2 pairs at 4.29 Å)", "energy_meV_per_magnetic_atom": -3.4}, {"order": "parallel spins", "energy_meV_per_magnetic_atom": 0}, {"order": "spins opposed in 2/3 of the Co2–Co2 pairs at 2.54 Å, 2/3 of the Co1–Co1 pairs at 2.62 Å, 1/3 of the Co1–Co2 pairs at 2.86 Å and 2/3 of the Co2–Co2 pairs at 4.29 Å", "energy_meV_per_magnetic_atom": 24}]}, "structure": {"cell": {"a": 6.824, "c": 3.838}, "sites": [["La", "1a", 0, 0, 0], ["Co", "3j", 0.5375, 0.4625, 0], ["Co", "3k", 0.2086, 0.7914, 0.5], ["As", "1c", "1/3", "2/3", 0], ["As", "3k", 0.8097, 0.1903, 0.5]], "relaxed_in": "r²SCAN", "starting_structure": "a calculated one from the Alexandria database"}, "ground_state": {"method": "r²SCAN", "program": "dft", "energy_above_hull_meV_per_atom": 129}, "notes_on_the_results": {"notes": ["By their coarse meshes of k-points, the list's energies can be several meV off.", "Spins are parallel out to 2.55 Å, and opposed in 2/3 of the Co1–Co1 pairs at 2.64 Å and in none of the Co1–Co2 pairs at 2.85 Å. The spins form (100) layers 1.7 to 2.2 Å apart, three up and three down.", "This is the lowest state found from 16 collinear starts. The list's distances and energies, per Co, are from rougher runs with fewer k-points, on the structure relaxed from parallel spins. With the two compared states relaxed and with the full k-points, this state lies 5.7 meV per Co below parallel spins. The list leaves out further states, from +34 up.", "In its magnetic order, a distortion shifts atoms by up to 0.02 Å, which is averaged out in the structure that is given."]}}